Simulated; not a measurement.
{"formula": "TlTi5Se8", "space_group": "C2/m", "property": "surface energy and work function", "of": {"face": "(0 1 0)", "termination": "TlTi5Se8, with TlTi5Se8 at 1.81 Å beneath it as cut"}, "method": {"name": "r²SCAN on a slab", "program": "dft", "known_error": "In our r²SCAN tests on four faces of Fe and Ni, work functions were 0.25 to 1.0 eV too low, and Fe's mean surface energy matched measurement; other magnets' are untested."}, "notes": ["The slab was started in the crystal's magnetic order, and no other was tried at the face.", "The surface stress is rough: in our test on one face of a metal, it went from 0.8 to 1.9 N/m with the mesh and the thickness.", "The moments are sizes, for each element's outermost atoms, however deep those lie. Each is within a sphere whose radius is about 0.4 of its atom's shortest bond, so a change in that bond at the face changes the value by that alone.", "The cut breaks 11.9 Ti–Se (2.52 to 2.69 Å), 4.8 Tl–Se (3.48 to 3.54 Å), 3.6 Ti–Ti (3.32 to 3.39 Å) and 1.2 Tl–Tl (3.62 Å) bonds per nm², for the two new faces together.", "The slab is bare and stoichiometric. A learned potential (PET-OMat) chose its cut and starting positions, from which r²SCAN relaxed it, with its middle held. A reconstruction may have been missed, and no other thickness was tried.", "The values leave out spin–orbit coupling.", "The remaining notes are on the crystal's structure and ground state.", "Without a U, r²SCAN can turn an insulating sulfide or selenide with moments into a metal, as r²SCAN did GaV₄S₈ in our tests, though most such metals had no gap in HSE06 either.", "r²SCAN can give a metal moments that are too large, or that the real one lacks, and can choose the wrong order."], "caution": "Some of these results are doubtful; see the notes after them.", "structure": {"cell": {"a": 18.874, "b": 3.624, "c": 9.179, "beta": 103.95}, "sites": [["Tl", "2a", 0, 0, 0], ["Ti", "2d", 0, 0.5, 0.5], ["Ti", "4i", 0.1505, 0, 0.4894], ["Ti", "4i", 0.2094, 0, 0.8519], ["Se", "4i", 0.0733, 0, 0.674], ["Se", "4i", 0.261, 0, 0.3425], ["Se", "4i", 0.3391, 0, 1.0021], ["Se", "4i", 0.4143, 0, 0.6831]], "relaxed_in": "r²SCAN", "starting_structure": "a measured one from the Crystallography Open Database", "slab": {"atoms": 84, "thickness_A": 10.9, "surface_cell": {"a": 9.18, "b": 18.89, "gamma": 75.8}}}, "values": {"surface_energy_J_per_m2": 0.65, "work_function_eV": 4.59, "tensile_surface_stress_averaged_over_directions_N_per_m": 0.0, "outer_atoms_move_out_from_slab_middle_A": {"Tl": -0.08, "Ti": {"least": -0.58, "greatest": -0.4}, "Se": {"least": 0.05, "greatest": 0.43}}, "moment_within_spheres_of_topmost_atoms_μB": {"Ti": 0.64}, "their_moment_within_spheres_in_the_crystal_μB": {"Ti": 0.63}}, "ground_state": {"method": "r²SCAN", "program": "dft", "energy_above_hull_meV_per_atom": 0, "magnetic_order": "ferromagnetic", "kind_of_order_is_decided_in_this_method": false}, "notes_on_the_results": {"notes": ["Relaxing moves Tl atoms by up to 1.0 Å, so the values are of a face that has rearranged, and may no longer end as it was cut.", "The remaining notes are on the crystal's structure and ground state.", "The magnetic order is undecided, since the lowest states are too close to rank with confidence."]}, "run_times": {"this_property": ["The learned potential PET-OMat, first guess at the structure, which DFT may not use (14 atoms): 13 s on 4 vCPUs (Intel Xeon).", "The learned potential PET-OMat, screening and relaxations of candidate slabs, 3 runs (at most 96 atoms): from 68 s (1 face) to 4.0 min (16 faces) on 16 vCPUs, summing to 6.8 min.", "r²SCAN relaxation in a fixed cell, 4 runs (spin-polarised, cell with vacuum): from 2.4 min (28 atoms, 40 k-points, 7 steps) to 4.6 min (84 atoms, 8 k-points, 7 steps) on 16 vCPUs, summing to 14 min.", "r²SCAN single point, 7 runs (spin-polarised): from 58 s (14 atoms, 648 k-points) to 4.6 min (84 atoms, 18 k-points, cell with vacuum) on 16 vCPUs (AMD EPYC), summing to 18 min.", "Together these used 10 vCPU-hours.", "These runs were for 4 cuts of its faces together."]}}